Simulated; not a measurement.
{"formula": "K2RhS2", "space_group": "Immm", "property": "Bader charges", "method": {"name": "r²SCAN, with Bader's analysis of the density", "program": "our DFT code", "known_error": "In our tests on over 100 crystals, our DFT code's and VASP's mean charges of an element differed by 0.01 e in the median, and by about 0.3 e at most, in perchlorates, where our DFT code's match a calculation with all the electrons."}, "notes": ["A Bader charge is not an oxidation state: in a salt it's usually smaller, and in an alloy it also counts how the atoms share the space.", "Our own script averages the atoms' charges, and gives any maximum of the density on a bond between two like atoms of a non-metal or metalloid to those atoms.", "The remaining notes are on the crystal's structure and ground state.", "r²SCAN can choose the wrong magnetic order, or give one to a crystal that really has none."], "caution": "The crystal's structure or ground state is in some doubt; see the notes after the results.", "structure": {"cell": {"a": 3.606, "b": 7.151, "c": 9.35}, "sites": [["K", "4i", 0, 0, 0.3125], ["Rh", "2b", 0, 0.5, 0.5], ["S", "4g", 0, 0.2111, 0]], "relaxed_in": "r²SCAN", "starting_structure": "a calculated one from the Alexandria database"}, "values": {"mean_charges_e": {"K": 0.8, "Rh": 0.24, "S": -0.91}, "mean_basin_volumes_Å3": {"K": 20.6, "Rh": 22.1, "S": 28.6}}, "ground_state": {"method": "r²SCAN", "program": "our DFT code", "energy_above_hull_meV_per_atom": 30, "magnetic_order": "antiferromagnetic"}, "notes_on_the_results": {"notes": ["The remaining notes are on the crystal's structure and ground state.", "In its magnetic order, a distortion strains the crystal by up to 0.3% and shifts atoms by up to 0.01 Å, which is averaged out in the structure that is given.", "Calculated moments can open a gap as narrow as this crystal's in one that is really a metal, as r²SCAN's do in TaSe₂, though a real gap may also be wider.", "The ground state leaves out spin–orbit coupling, which is strong on Rh, and can change or remove the moments, and with them the order and any gap."]}, "run_times": {"this_property": ["Our DFT code, r²SCAN single point with Bader charges (20 atoms, 288 k-points, spin-polarised): 6.2 min on 16 vCPUs (Intel Xeon)."]}}